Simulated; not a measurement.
{"formula": "Ba2Ga", "space_group": "I4/mmm", "property": "plasma frequency and Fermi velocity", "method": {"name": "r²SCAN+rVV10", "program": "The DFT code and BoltzTraP2 26.3.1", "known_error": "In our tests on 28 metals, its plasma frequencies missed the measured ones by 13% in the median and were mostly too high, most of all in the magnets Fe and FeSn, at 1.7 and 2.6 times the measured."}, "notes": ["BoltzTraP2 interpolated the bands from 387 irreducible k-points. The sums over the Fermi surface are at 300 K, without spin–orbit coupling. The plasma frequency is Drude's, unscreened. All electrons are taken to have one mean free path λ, which isn't calculated. Correlations that make electrons heavier are left out.", "These are the figures of the magnetic order that is given, and can change much with that order."], "caution": "The crystal's structure or ground state is in some doubt; see the notes after the results.", "values": {"plasma_frequency_eV": 3.53, "rms_fermi_velocity_1e5_m_per_s": 5.63, "resistivity_times_mean_free_path_1e-16_ohm_m2": 22.6, "lowest_plasma_frequency_eV": 2.32, "highest_plasma_frequency_eV": 4.01, "resistivity_times_mean_free_path_along_best_axis_1e-16_ohm_m2": 17.6, "resistivity_times_mean_free_path_along_worst_axis_1e-16_ohm_m2": 51.7, "spin_polarisation_of_current_percent": -5}, "structure": {"cell": {"a": 4.142, "c": 14.921}, "sites": [["Ba", "4e", 0, 0, 0.3768], ["Ga", "2a", 0, 0, 0]], "relaxed_in": "r²SCAN+rVV10", "starting_structure": "a calculated one from the Alexandria database"}, "ground_state": {"method": "r²SCAN+rVV10", "program": "dft", "energy_above_hull_meV_per_atom": 22, "magnetic_order": "ferromagnetic", "kind_of_order_is_decided_in_this_method": false}, "notes_on_the_results": {"notes": ["The plasma frequency is 4.01 eV in the ab plane and 2.32 along c, with a root mean square of 3.53.", "The resistivity times λ is 17.6 × 10⁻¹⁶ Ω m² in the ab plane and 51.7 along c, with a harmonic mean of 22.6.", "The mean plasma frequency is 2.43 eV for the majority spin and 2.57 eV for the minority spin, which add in squares. In these sums the two spins have 0.33 and 0.31 states per eV and atom, with root-mean-square velocities of 5.37 and 5.90 × 10⁵ m/s. With one relaxation time, the current's spin polarisation is 5%, in favour of the minority spin.", "The remaining notes are on the crystal's structure and ground state.", "The magnetic order is undecided, since no order with opposed spins was tried. DFT often gives a metal weak moments that the real one lacks, so this one's may not be real."]}, "run_times": {"this_property": ["r²SCAN+rVV10 single point with band energies, 5 runs (3 atoms, 1,728 k-points, spin-polarised): from 18 s (bands at 65 k-points) to 21 s (bands at 320 k-points) on 16 vCPUs (AMD EPYC), summing to 1.7 min.", "BoltzTraP2, band interpolation and Boltzmann transport, 3 runs (3 atoms, 6 bands): from 5 s (65 irreducible k-points) to 5 s (387 irreducible k-points) on 4 vCPUs (AMD EPYC), summing to 15 s.", "Together these used 28 vCPU-minutes."]}}